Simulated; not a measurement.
{"formula": "Tl2Te", "space_group": "C2/c", "property": "relaxed structure and ground state", "method": {"name": "vdW-DF3-opt2", "program": "VASP 6.6.1", "in_general": "The crystal is relaxed with density functional theory in VASP, a plane-wave PAW code, using vdW-DF3-opt2, a nonlocal van der Waals functional, with spin. DFT starts from a learned potential's guess (PET-MAD or PET-OMat) where that lies near the starting structure, and from the starting structure too where the guess goes far. A few collinear magnetic orders are tried wherever a moment survives, and the relaxation keeps the starting symmetry unless such an order lowers it. All this is at 0 K, for perfectly ordered crystals, without zero-point energy, spin–orbit coupling or a Hubbard U. VASP gives the energies, forces and stresses, and our own optimiser moves the atoms and the cell, with the stress corrected for the finite cutoff.", "caveats": ["Spin–orbit coupling, which is left out, may narrow or close this gap. In our tests on 202 insulators with thallium, pooled over methods from PBE and r²SCAN to hybrids and G₀W₀, it took 0.15 eV off the gap in the median, and up to 1.0."]}, "structure": {"cell": {"a": 15.843, "b": 9.014, "c": 31.367, "beta": 100.45}, "sites": [["Tl", "8f", 0.0061, 0.2344, 0.1442], ["Tl", "8f", 0.0415, 0.264, 0.8084], ["Tl", "8f", 0.0834, 0.0983, 0.586], ["Tl", "8f", 0.0832, 0.4147, 0.9297], ["Tl", "8f", 0.1052, 0.4367, 0.2397], ["Tl", "8f", 0.1328, 0.4738, 0.0375], ["Tl", "8f", 0.1439, 0.0784, 0.0005], ["Tl", "8f", 0.1474, 0.0502, 0.6958], ["Tl", "8f", 0.1964, 0.0933, 0.3122], ["Tl", "8f", 0.2124, 0.237, 0.4379], ["Tl", "8f", 0.2191, 0.2363, 0.1209], ["Te", "4e", 0, 0.0974, 0.25], ["Te", "8f", 0.0333, 0.2433, 0.4831], ["Te", "8f", 0.1013, 0.419, 0.63], ["Te", "8f", 0.1145, 0.0679, 0.8952], ["Te", "8f", 0.1619, 0.4303, 0.3519], ["Te", "8f", 0.2323, 0.2553, 0.7741]], "relaxed_in": "vdW-DF3-opt2", "starting_structure": "a measured one from the Crystallography Open Database", "before_relaxation": {"space_group": "C2/c", "cell": {"a": 15.662, "b": 8.987, "c": 31.196, "beta": 100.76}, "sites": [["Tl", "8f", 0.0086, 0.2388, 0.1425], ["Tl", "8f", 0.0395, 0.2594, 0.8078], ["Tl", "8f", 0.083, 0.0902, 0.5849], ["Tl", "8f", 0.083, 0.4103, 0.9298], ["Tl", "8f", 0.1055, 0.4425, 0.2383], ["Tl", "8f", 0.1348, 0.4749, 0.036], ["Tl", "8f", 0.1456, 0.0757, 0.0003], ["Tl", "8f", 0.1486, 0.0452, 0.695], ["Tl", "8f", 0.195, 0.0964, 0.3124], ["Tl", "8f", 0.2144, 0.2439, 0.4379], ["Tl", "8f", 0.2205, 0.2372, 0.1204], ["Te", "4e", 0, 0.0988, 0.25], ["Te", "8f", 0.0317, 0.2437, 0.4825], ["Te", "8f", 0.1048, 0.41, 0.6284], ["Te", "8f", 0.1131, 0.0634, 0.895], ["Te", "8f", 0.1584, 0.434, 0.3511], ["Te", "8f", 0.2307, 0.2498, 0.774]]}}, "values": {"volume_Å3_per_atom": 33.37, "density_g_per_cm3": 8.9, "formation_energy_eV_per_atom": -0.273, "band_gap_eV": 0.47, "least_direct_gap_eV": 0.54, "magnetic_order": "none"}, "measured": ["Measured at 293 K: a = 15.662 Å, b = 8.987 Å, c = 31.196 Å and β = 100.76° (Černý et al., Acta Crystallographica C, 2002; COD 2012689). The relaxed volume is 2.1% larger. In the measured cell, the relaxed fractional coordinates put every atom within 0.12 Å of its measured place."], "notes_on_the_results": {"notes": ["Relaxed Tl₂Te: space group C2/c, 66 atoms in the primitive cell, 33.37 Å³ per atom, 8.90 g/cm³", "Neighbours: Tl1 has 5 Te at 3.21 to 3.93 Å and 7 Tl at 3.58 to 4.02 Å [1 more Te at 4.46 Å]. Tl2 and Tl5 have 5 Te at 3.20 to 3.74 Å and 4 Tl at 3.51 to 3.71 Å. Tl3 has 3 Te (1 at 3.19, 1 at 3.31 and 1 at 3.44 Å) and 6 Tl at 3.40 to 3.86 Å [1 more Te at 4.02 Å]. Tl4 has 5 Te at 3.17 to 3.89 Å and 8 Tl at 3.37 to 4.02 Å. Tl6 has 3 Te (1 at 3.18, 1 at 3.31 and 1 at 3.32 Å) and 4 Tl at 3.37 to 3.76 Å. Tl7 and Tl10 have 3 Te at 3.19 to 3.39 Å and 4 Tl at 3.40 to 3.78 Å. Tl8 has 4 Te at 3.17 to 3.61 Å and 3 Tl (1 at 3.44, 1 at 3.54 and 1 at 3.59 Å) [TlTe₄, all to one side, with angles of 71 to 158°; 1 more Te at 3.91 Å]. Tl9 has 6 Te at 3.36 to 3.45 Å [TlTe₆ octahedron]. Tl11 has 4 Te at 3.25 to 3.66 Å and 4 Tl at 3.46 to 3.80 Å. Te1 has 10 Tl at 3.36 to 3.74 Å. Te2 has 10 Tl at 3.30 to 4.02 Å. Te3 has 8 Tl at 3.17 to 3.67 Å. Te4 and Te6 have 8 Tl at 3.17 to 3.48 Å. Te5 has 8 Tl at 3.19 to 3.61 Å.", "DFT ends in this structure both from the starting structure and from a learned potential's guess.", "Formation energy: −0.273 eV per atom, from hcp Tl (space group P6_3/mmc) and trigonal Te (space group P3_121).", "Magnetism: no moments survive from a start with parallel spins.", "Band gap (vdW-DF3-opt2): 0.47 eV, indirect, from Γ to a point near k = (1, 0.07, 0). The least direct gap is 0.54 eV, at a point near k = (0, 0.04, 0). Spin–orbit coupling, which is left out, may narrow or close this gap. In our tests on 202 insulators with thallium, pooled over methods from PBE and r²SCAN to hybrids and G₀W₀, it took 0.15 eV off the gap in the median, and up to 1.0. Here k is in the reciprocal axes of the conventional cell."]}, "run_times": {"this_calculation": ["The learned potential PET-MAD, first guess at the structure, which DFT may not use (66 atoms): 12 s on 4 vCPUs (Intel Xeon).", "VASP, vdW-DF3-opt2 single point, 2 runs (66 atoms, 4 k-points, spin-polarised, light settings): 50 to 94 min each on 32 vCPUs (AMD EPYC).", "The learned potential PET-OMat, finite-difference Hessian to precondition DFT's relaxation, 3 runs (66 atoms): 17 to 28 s each on 4 vCPUs (Intel Xeon), summing to 70 s.", "VASP, vdW-DF3-opt2 relaxation, 3 runs (66 atoms): from 89 min (12 k-points, 3 steps) to 5.3 h (9 k-points, 8 steps) on 32 vCPUs, summing to 9.7 h.", "VASP, vdW-DF3-opt2 single point with band energies (66 atoms, 12 k-points, bands at 120 k-points): 7.8 h on 32 vCPUs (AMD EPYC).", "Together these used 637 vCPU-hours."]}}